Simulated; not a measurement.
{"formula": "CsAlPH", "space_group": "P6_3mc", "property": "relaxed structure and formation energy", "method": {"name": "r²SCAN", "program": "dft", "known_error": "On compounds other than oxides and halides in our tests, it missed measured formation enthalpies by 0.06 eV per atom and volumes by 1.6% on average. Its competing phases and elements may have used any of our builds. Put on one zero, their energies agreed within 0.13 meV per atom in nine of ten, but about one magnetic run in fifty ended in another state."}, "notes": ["A learned potential took the relaxation's first steps, and DFT finished it. No distortion of lower symmetry was looked for, except any that an order of spins or orbitals brings, so the crystal may be unstable against one.", "The hull is built from a list of measured and predicted phases of these elements, in the same method. Most of those were relaxed by a learned potential and then loosely by DFT, which in a few left the potential's cell as it was.", "The formation energy leaves out zero-point energy, which matters with so much hydrogen.", "The formation energy is relative to bcc Cs, fcc Al, black P (measured enthalpies usually start from red P or else from white P, which lies higher) and H₂ molecules.", "Our list of phases has no other structure of this formula, so none was compared.", "The gap in r²SCAN is typically 20 to 30% too narrow, by our tests."], "structure": {"cell": {"a": 4.002, "c": 13.532}, "sites": [["Cs", "2b", "1/3", "2/3", 0], ["Al", "2a", 0, 0, 0.244], ["P", "2b", "1/3", "2/3", 0.2955], ["H", "2a", 0, 0, 0.1218]], "relaxed_in": "r²SCAN", "before_relaxation": {"source": "a guess, made by putting other elements into another crystal's structure, and relaxing or resizing it with learned potentials", "space_group": "P6_3mc", "cell": {"a": 3.998, "c": 13.455}, "sites": [["Cs", "2b", "1/3", "2/3", 0], ["Al", "2a", 0, 0, 0.2438], ["P", "2b", "1/3", "2/3", 0.2957], ["H", "2a", 0, 0, 0.1214]]}}, "values": {"formation_energy_eV_per_atom": -0.572, "energy_above_hull_meV_per_atom": 7, "cohesive_energy_eV_per_atom": 3.07, "band_gap_eV": 2.06, "gap_is_direct": false, "least_direct_gap_eV": 2.4, "density_g_per_cm3": 3.39, "volume_Å3_per_atom": 23.47, "magnetic_order": "none", "dimensions_of_bonding": 3, "is_polar": true, "nearest_neighbours_Å": {"Al–H": 1.65, "Al–P": 2.41, "Cs–H": 2.84}, "neighbours": {"Cs": "3 H at 2.84 Å and 3 P at 3.61 Å [1 more P at 4.00 Å]", "Al": "1 H at 1.65 Å and 3 P at 2.41 Å [AlHP₃ tetrahedron]", "P": "3 Al at 2.41 Å and 3 Cs at 3.61 Å", "H": "1 Al at 1.65 Å and 3 Cs at 2.84 Å"}, "lowest_mixture_of_other_formulas": [{"formula": "Cs3Al2P3", "space_group": "P2_1/m", "share_of_atoms": 0.444, "formation_energy_eV_per_atom": -0.73, "structure_is_by_analogy": true}, {"formula": "Cs3Al2H9", "space_group": "P6_3/mmc", "share_of_atoms": 0.389, "formation_energy_eV_per_atom": -0.335, "structure_is_from": "Alexandria"}, {"formula": "AlP", "space_group": "F-43m", "share_of_atoms": 0.167, "formation_energy_eV_per_atom": -0.746, "structure_is_from": "the Materials Project"}], "energy_above_that_mixture_meV_per_atom": 7}, "notes_on_the_results": {"notes": ["Through its 3 P and 1 H, Al shares corners with 6 Al (Al–P–Al 112°). That count leaves out Cs.", "The relaxed crystal is itself among the listed phases, one built by analogy with a form of NaAlPH.", "No moments survive from a start with parallel spins.", "The band gap is indirect, from a point near k = (0.03, 0, 0) to M. The least direct gap lies at a point near k = (0.46, 0, 0). Here k is in the reciprocal axes of the conventional cell."]}, "run_times": {"relaxation_and_ground_state": ["The learned potential PET-MAD, first guess at the structure, which DFT may not use (8 atoms): 14 s on 4 vCPUs (AMD EPYC).", "r²SCAN single point, 2 runs (8 atoms): 11 s (243 k-points) and 25 s (72 k-points, spin-polarised) on 4 vCPUs (Intel Xeon).", "r²SCAN relaxation (8 atoms, 72 k-points, 5 steps): 14 s on 4 vCPUs (Intel Xeon).", "r²SCAN single point with band energies, 3 runs (8 atoms, 72 k-points): from 10 s (bands at 24 k-points) to 13 s (bands at 47 k-points) on 4 vCPUs (Intel Xeon), summing to 34 s.", "Together these used 6.5 vCPU-minutes."]}}